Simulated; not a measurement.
{"formula": "CaPt(PO4)2", "space_group": "P-3", "property": "orbital make-up of the electronic states", "method": {"name": "r²SCAN, with Löwdin's projections of the states", "program": "our DFT code", "known_error": "In our tests on 61 crystals, our DFT code and VASP agreed within 0.05 eV on a centre and 1 point on a share nine times in ten, but another choice of orbitals often changes a share by 10 to 60% of itself, and typically moves a centre by 0.1 eV, or by 0.3 for an early metal's d and 0.7 for a metal's p."}, "notes": ["Our DFT code projects the states on free atoms' orbitals, made orthogonal by Löwdin's method, and our own script averages over energy, so counts and shares are approximate.", "A shell's centre is the mean energy of the middle 80% of its filled states, over all its element's atoms, and its marks are the means around their 10% and 90% points. Its count includes its share of the bonds, so a formally empty shell has one too.", "What a shell has below the lowest energy that is counted, as in the 2s bands of N, O and F, is left out, so its count can be short.", "Energies are from the valence-band top, and states are counted down to −12 eV. A shell may have gaps between its marks, so its centre is a mean and needn't be a level. Weight in a distant band can pull a mark far out, and the centre too.", "The shares of the highest filled and the lowest empty state are means over any states that are degenerate with them. Those within 0.3 eV can differ, since a flatter band nearby can outweigh that state.", "The rest of the states lies in shells that aren't named, such as most elements' outer s, or in no orbital, as between the atoms. Most metals' empty p shells aren't projected on, so their neighbours' counts and shares take in part of that weight.", "The empty d shell of Ca is projected on for the shares, and not for the counts.", "The d shell of Ca is wide enough to take in part of the neighbours' states, so its weight in the filled states can be too high.", "These states are calculated without spin–orbit coupling, which would split Pt 5d.", "The remaining notes are on the crystal's structure and ground state.", "In our tests on compounds of Rh, Ir, Pd, Pt or Au with oxygen or a halogen, the gap in r²SCAN was typically 30 to 50% narrower than HSE06's, which may itself be too wide."], "structure": {"cell": {"a": 4.709, "c": 7.213}, "sites": [["Ca", "1a", 0, 0, 0], ["Pt", "1b", 0, 0, 0.5], ["P", "2d", "1/3", "2/3", 0.2553], ["O", "2d", "1/3", "2/3", 0.0465], ["O", "6g", 0.0369, 0.3375, 0.3206]], "relaxed_in": "r²SCAN", "starting_structure": "a calculated one from the Alexandria database"}, "values": {"filled_shells": {"Pt 5d": {"electrons_per_atom": 7.6, "centre_eV": -3.41, "lower_mark_eV": -7.9, "upper_mark_eV": -0.3}, "P 3p": {"electrons_per_atom": 1.1, "centre_eV": -5.45, "lower_mark_eV": -7.9, "upper_mark_eV": -2.3}, "O 2p": {"electrons_per_atom": 5.0, "centre_eV": -3.31, "lower_mark_eV": -7.4, "upper_mark_eV": -0.7}}, "shares_within_0.3_eV_of_the_valence_band_top_percent": {"O 2p": 64, "Pt 5d": 32, "Ca 3d": 1, "the rest": 2}, "shares_within_0.3_eV_of_the_conduction_band_bottom_percent": {"Pt 5d": 49, "O 2p": 37, "P 3p": 2, "the rest": 11}, "shares_of_the_highest_filled_state_percent": {"O 2p": 75, "Pt 5d": 23, "the rest": 2}, "shares_of_the_lowest_empty_state_percent": {"Pt 5d": 49, "O 2p": 35, "P 3p": 3, "the rest": 13}}, "ground_state": {"method": "r²SCAN", "program": "our DFT code", "energy_above_hull_meV_per_atom": 62, "magnetic_order": "none"}, "run_times": {"this_property": ["Our DFT code, r²SCAN single point with density of states, 2 runs (12 atoms, 144 k-points, 1,568-point k-mesh for the density of states): 10 to 12 s each on 16 vCPUs (AMD EPYC).", "Of these, the runs added for the analysis of the shells (methods run: r²SCAN) used 3.2 vCPU-minutes.", "Of these, the runs added for the analysis of the band edges (methods run: r²SCAN) used 2.7 vCPU-minutes.", "A calculation may also rest on runs that weren't added for it."]}}